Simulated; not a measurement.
{"conductor": "Rh (fcc)", "space_group": "Fm-3m (225)", "shape": "a free-standing wire along [110]", "atoms_in_the_bare_cut's_repeat": "Rh14", "nominal_diameter_nm_at_r²SCAN's_lattice": 0.96, "series": ["The wires of Rh (fcc) along [110]"], "about": "The ballistic conductance counts the channels that are open along the current, with the atoms at rest. It's the most that this perfect periodic structure could pass, with ideal contacts, and isn't a resistivity: a real line conducts far less once it's longer than a mean free path, and roughness can scatter its surface's states most.", "method": "Plane-wave PAW DFT in VASP, in r²SCAN, PBEsol and RPBE, at 450 eV, with the datasets Rh_pv, about 11 Å of vacuum and no dipole correction. The structure is r²SCAN's, and in PBEsol and RPBE it's scaled evenly to that method's own bulk volume, without being relaxed again. The self-consistent run, which gives the work function, has a Gaussian smearing of 0.06 eV, and k-points that span 60 Å or more. In its fixed potential we took the bands and their slopes at 72 k-points in r²SCAN, on a mesh that is 3 times as fine near the Fermi level. Our own script then continued each level linearly across its cell of that mesh, found the chemical potential at 300 K, and averaged the number of open channels over the electrons' energies. The bulk's values are calculated likewise, along the same direction. The nominal diameter and cross-section are those of a cylinder that holds the conductor's atoms at the bulk's mean volume for an atom. The excess energy is at 0 K, over as much of the bulk crystal as its atoms make. 1 fΩ m² is 10⁻¹⁵ Ω m², and one quantum is 77.5 µS.", "structure_found_by": "Of the round cuts of about this diameter through the crystal, we took the one that breaks the fewest bonds for its girth, by a count of bonds and not by DFT. It keeps r²SCAN's bulk lattice along its axis, in the shortest repeat. PBEsol relaxed all its atoms, both as cut and from a shaken start with no symmetry. The shaken one ended no lower, to within 6 meV, so r²SCAN then relaxed the other. Longer repeats and other packings weren't searched, so it needn't be the lowest form, and a real wire might reconstruct or break up. r²SCAN's relaxation has 0.1 eV of smearing, and k-points that span 40 Å or more. With those it also tried a start with parallel moments and one with mixed signs. The cell is 0.170 eV lower with moments, so it was relaxed again with them, and the other methods start from those. Each method's final run also started from larger moments, whose state is taken, with no further relaxation, if it's over 3 meV lower. r²SCAN was also searched again with its final run's settings, from parallel and mixed moments, and the lowest settled state is taken if it's over 3 meV lower, in that method alone and with no further relaxation. Another magnetic order may be lower still.", "tests": "Our sums gave free electrons' exact conductance within 1% in one, two and three dimensions, but they can miscount at a node or a small gap, usually upwards, unless the mesh there is very fine. Several metals' bulk conductances are within about 1% of those that a second code, our DFT code, gave by another method, and CoSi's and CuAl2's within 3%. A finer mesh moved most tested bulks' by at most about 1%. In six wires, of Cu, Ru, Mo, NiAl, CoSi and NbAs, a cutoff of 600 eV, 5 Å more vacuum or denser k-points in the self-consistent run moved r²SCAN's conductance by at most 1.3%, its excess energy by 0.2% and its work function by 0.09 eV (2%). Two other settings matter more. ", "lab_check": "The conductance hasn't been checked against measurements. The work functions missed our check, on 24 clean faces of ten elements, in films of 1.5 nm or more, against Derry, Kern and Worth's recommended values (as arXiv:1902.07811 quotes them). On average r²SCAN's were 0.28 eV (5.9%) off, PBEsol's 0.20 eV (4.2%) and RPBE's 0.41 eV (8.7%), mostly too low, where our mark was 5%. Their changes between faces were 38 to 43% off, against a mark of 35%, though about 89% had the right sign.", "doubts": ["Some of these results are doubtful; see the notes after them."], "results": {"r²SCAN": {"ballistic_conductance_along": {"[110]": {"in_quanta_of_2e2_over_h": 15.5, "per_area_of_the_cross_section_per_fOhm_m2": 1.67, "the_bulk's_per_fOhm_m2": 2.31, "over_the_bulk's": 0.722, "quanta_with_the_chemical_potential_shifted_by_eV": {"-0.2": 16.3, "-0.1": 15.7, "+0.1": 14.6, "+0.2": 15.0}, "percent_in_the_up_spin": 55, "conductivity_over_the_bulk's_if_all_states_had_one_lifetime": 0.569}}, "density_of_states_at_the_chemical_potential_per_eV_and_atom_of_the_conductor": 1.34, "the_bulk's_density_of_states": 1.23, "work_function_eV": 4.74, "excess_energy_eV_per_atom": 0.921, "excess_energy_per_nominal_surface_J_m2": 2.56, "moments_in_the_atoms'_spheres_muB": {"least": 0.25, "most": 0.71, "sum": 7.74}}, "PBEsol": {"lengths_scaled_by": 0.9935, "ballistic_conductance_along": {"[110]": {"in_quanta_of_2e2_over_h": 16.3, "per_area_of_the_cross_section_per_fOhm_m2": 1.79, "the_bulk's_per_fOhm_m2": 2.33, "over_the_bulk's": 0.77, "quanta_with_the_chemical_potential_shifted_by_eV": {"-0.2": 17.5, "-0.1": 17.5, "+0.1": 17.3, "+0.2": 15.6}, "percent_in_the_up_spin": 44, "conductivity_over_the_bulk's_if_all_states_had_one_lifetime": 0.508}}, "density_of_states_at_the_chemical_potential_per_eV_and_atom_of_the_conductor": 1.83, "the_bulk's_density_of_states": 1.24, "work_function_eV": 4.94, "excess_energy_eV_per_atom": 1.002, "excess_energy_per_nominal_surface_J_m2": 2.82, "moments_in_the_atoms'_spheres_muB": {"least": 0.03, "most": 0.3, "sum": 2.8}}, "RPBE": {"lengths_scaled_by": 1.0128, "ballistic_conductance_along": {"[110]": {"in_quanta_of_2e2_over_h": 15.5, "per_area_of_the_cross_section_per_fOhm_m2": 1.63, "the_bulk's_per_fOhm_m2": 2.26, "over_the_bulk's": 0.722, "quanta_with_the_chemical_potential_shifted_by_eV": {"-0.2": 17.5, "-0.1": 14.7, "+0.1": 17.4, "+0.2": 15.3}, "percent_in_the_up_spin": 46, "conductivity_over_the_bulk's_if_all_states_had_one_lifetime": 0.47}}, "density_of_states_at_the_chemical_potential_per_eV_and_atom_of_the_conductor": 1.95, "the_bulk's_density_of_states": 1.38, "work_function_eV": 4.63, "excess_energy_eV_per_atom": 0.771, "excess_energy_per_nominal_surface_J_m2": 2.09, "moments_in_the_atoms'_spheres_muB": {"least": 0.09, "most": 0.44, "sum": 4.68}}, "PBEsol+SOC": {"no_result": "It's magnetic in PBEsol, and we added spin–orbit coupling only where there are no moments."}}, "agreement_on_the_conductance_per_area": {"[110]": {"range_across_methods_as_percent_of_their_mean": 9, "it_is": "below the bulk's in every method"}}, "inside_the_wire": {"about": "In r²SCAN. The shares of the conductance along [110] weigh each state by its projections on the atoms' spheres, which favour d orbitals.", "a_bond_joins_atoms_of_the_ideal_cut_within_A": 3.23, "percent_of_the_bulk's_bonds_lost": 25, "mean_change_in_a_bond's_length_percent": -1.4, "widest_distance_across_between_nuclei_A": 7.9, "percent_of_atoms_that_lost_a_bond": 71, "percent_of_the_conductance_on_those": 69}, "structure_in_r²SCAN": {"repeat_A": [[2.6902, 0.0, 0.0]], "currents'_directions": {"[110]": [1.0, 0.0, 0.0]}, "atoms_A": [["Rh", 0.0, 5.55, 7.175], ["Rh", 1.345, 3.273, 7.208], ["Rh", 1.345, 6.277, 9.333], ["Rh", 0.0, 4.0, 9.366], ["Rh", 1.345, 7.869, 7.172], ["Rh", 1.345, 4.78, 4.987], ["Rh", 0.0, 7.045, 5.061], ["Rh", 0.0, 8.532, 9.315], ["Rh", 1.345, 1.681, 9.369], ["Rh", 0.0, 2.538, 5.076], ["Rh", 1.345, 4.77, 11.554], ["Rh", 0.0, 1.018, 7.226], ["Rh", 0.0, 7.012, 11.465], ["Rh", 0.0, 2.505, 11.48]], "their_moments_muB": [0.27, 0.49, 0.49, 0.27, 0.7, 0.7, 0.55, 0.62, 0.7, 0.62, 0.7, 0.62, 0.62, 0.55]}, "notes_on_the_results": {"doubts": ["It has moments in r²SCAN, unlike the bulk in these runs. r²SCAN tends to overestimate a metal's moments, so they may be too large or spurious.", "The methods differ by over half on the largest moment, which is part of their spread."]}, "run_times": ["r²SCAN relaxation of a bulk crystal, in VASP, 2 runs (1 atoms): 15 to 30 s each on 16 vCPUs (AMD EPYC).", "r²SCAN bands of a bulk crystal, in VASP (1 atoms): 231 s on 16 vCPUs (Intel Xeon).", "PBEsol relaxation of a bulk crystal, in VASP, 2 runs (1 atoms): 5 to 12 s each on 16 vCPUs (AMD EPYC).", "PBEsol bands of a bulk crystal, in VASP (1 atoms): 99 s on 16 vCPUs (AMD EPYC).", "RPBE relaxation of a bulk crystal, in VASP, 2 runs (1 atoms): 14 to 16 s each on 16 vCPUs (AMD EPYC).", "RPBE bands of a bulk crystal, in VASP (1 atoms): 103 s on 16 vCPUs (AMD EPYC).", "PBEsol bands with spin–orbit coupling of a bulk crystal, in VASP (1 atoms): 323 s on 16 vCPUs (AMD EPYC).", "PBEsol relaxation of a wire, in VASP, 2 runs (14 atoms): 311 to 324 s each on 16 vCPUs (AMD EPYC).", "r²SCAN relaxation of a wire, in VASP, 2 runs (14 atoms): 467 to 2,086 s each on 16 vCPUs (AMD EPYC).", "r²SCAN single point of a wire, in VASP, 5 runs (14 atoms): 424 to 1,173 s each on 16 vCPUs (AMD EPYC, Intel Xeon).", "r²SCAN bands of a wire, in VASP (14 atoms): 3,185 s on 16 vCPUs (AMD EPYC).", "r²SCAN single point of a bulk crystal, in VASP (1 atoms): 83 s on 16 vCPUs (AMD EPYC).", "PBEsol bands of a wire, in VASP (14 atoms): 1,998 s on 16 vCPUs (AMD EPYC).", "PBEsol single point of a wire, in VASP (14 atoms): 270 s on 16 vCPUs (Intel Xeon).", "PBEsol single point of a bulk crystal, in VASP (1 atoms): 50 s on 16 vCPUs (Intel Xeon).", "RPBE bands of a wire, in VASP (14 atoms): 1,154 s on 32 vCPUs (AMD EPYC).", "RPBE single point of a wire, in VASP (14 atoms): 312 s on 32 vCPUs (AMD EPYC).", "RPBE single point of a bulk crystal, in VASP (1 atoms): 14 s on 16 vCPUs (AMD EPYC)."]}